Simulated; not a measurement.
{"formula": "Fe2SbAs3", "space_group": "Pm", "property": "Mössbauer parameters", "of": {"nucleus": "121Sb"}, "method": {"name": "r²SCAN", "program": "dft", "known_error": "In our tests its isomer shifts missed 16 measured ones by 0.5 mm/s on average, and its quadrupole couplings missed 83 measured ones of various elements, three of them Sb's, by 10% in the median."}, "notes": ["The parameters are for atoms at rest. Velocities are for the γ ray of 37.13 keV. The coupling is eQVzz, for the ground level's tabulated quadrupole moment Q of −543 mb (Stone, IAEA, INDC(NDS)-0833, 2021).", "The hyperfine field rests on the calculated magnetic order, leaves out its orbital and dipolar parts, and isn't given as a value. At Sb in Pd₂MnSb it was 15% too large (Phys. Rev. C 13, OSTI 7362589).", "The isomer shift is against InSb, from the density at the nucleus by a straight line that is fitted to the measured shifts of 16 sites. In our tests that line put InSb itself at +0.47 mm/s, and not at zero. How well it ranks similar crystals hasn't been tested.", "Spin–orbit coupling is left out, which can move the gradients at and beside Sb. In our tests it moved some heavy elements' by next to nothing, and Bi's in Bi₂Se₃ by over half.", "The gradients are those of the magnetic state, whose order, uneven filling of the orbitals or slight distortion can give a site a gradient or an asymmetry that the structure's symmetry forbids.", "The remaining notes are on the crystal's structure and ground state.", "r²SCAN puts the magnetic metals Cr, Fe and Co too low in energy beside many of their compounds, so one that has been made can seem unstable, most of all where that element is among its competing phases.", "r²SCAN can give a metal moments that are too large, or that the real one lacks, and can choose the wrong order."], "caution": "The crystal's structure or ground state is in some doubt; see the notes after the results.", "values": {"sites": {"Sb": {"isomer_shift_mm_per_s": -0.55, "quadrupole_coupling_mm_per_s": 12.23, "Vzz_1e21_V_per_m2": -27.9, "asymmetry": 0.25, "Vzz_axis": "towards a neighbouring Fe", "contact_hyperfine_field_T": null}}}, "structure": {"cell": {"a": 5.26, "b": 3.178, "c": 6.168, "beta": 90.99}, "sites": [["Fe", "1a", 0, 0, 0], ["Fe", "1b", 0.4694, 0.5, 0.5182], ["Sb", "1a", 0.8109, 0, 0.3695], ["As", "1a", 0.1839, 0, 0.6618], ["As", "1b", 0.3071, 0.5, 0.1337], ["As", "1b", 0.6845, 0.5, 0.8793]], "relaxed_in": "r²SCAN", "starting_structure": "a calculated one from the Open Quantum Materials Database"}, "ground_state": {"method": "r²SCAN", "program": "dft", "energy_above_hull_meV_per_atom": 61, "magnetic_order": "ferrimagnetic", "kind_of_order_is_decided_in_this_method": false}, "notes_on_the_results": {"notes": ["At Sb the calculation gives a contact hyperfine field of +9.3 T, counted as positive along the crystal's net spin moment.", "By Löwdin's projections, Sb's valence shell holds 1.68 s and 3.27 p electrons, of which the p orbital along the axis of Vzz holds 1.26 electrons, and the two across it 1.01 each on average. These counts move charge from anions to cations, so they compare only between sites with like neighbours, and to about 0.03 electron. In our tests such counts followed large changes of a gradient, but not always those of about 10%. In a few test crystals an s electron was worth about −19 mm/s of shift, and a p electron +1.", "The remaining notes are on the crystal's structure and ground state.", "The magnetic order is undecided, since the lowest states are too close to rank with confidence."]}, "run_times": {"this_property": ["r²SCAN single point with electric field gradients, 2 runs (6 atoms, spin-polarised): 2.6 min (1,836 k-points) and 4.2 min (3,800 k-points) on 16 vCPUs (AMD EPYC).", "r²SCAN single point (6 atoms, 864 k-points, spin-polarised): 85 s on 16 vCPUs (AMD EPYC).", "Together these used 2.2 vCPU-hours."]}}